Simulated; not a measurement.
{"formula": "Be2TeSe", "space_group": "P-4m2", "property": "large polarons", "method": {"name": "r²SCAN, by Fröhlich's model and Feynman's solution of it, from the band masses, the Born charges and the vibrations at Γ", "program": "dft", "known_error": "In our tests on six simple semiconductors and halides, the electrons' coupling lay within 20% of the value that follows from measurements in five (listed by Devreese, arXiv:cond-mat/0004497) and was half of it in CuCl (whose measured phonon we took from memory), and holes, edges of d or f bands and compounds of Pb, Bi or Po weren't tested."}, "notes": ["Spin–orbit coupling is left out. Where an edge is made of the levels of Te or Se, other than s levels, it can change that carrier's mass severalfold, and the other values change with the mass.", "Masses are in electron masses, at the polar phonons' energy from each band edge, and α is the Fröhlich coupling. The model leaves out short-range forces, which can trap a carrier whatever its α.", "The remaining notes are on the crystal's structure and ground state.", "The gap in r²SCAN is typically 20 to 30% too narrow, by our tests.", "With spin–orbit coupling a gap in r²SCAN is usually too narrow, so it needn't be nearer the real one than the gap without."], "structure": {"cell": {"a": 3.834, "c": 5.407}, "sites": [["Be", "2g", 0, 0.5, 0.2705], ["Te", "1a", 0, 0, 0], ["Se", "1c", 0.5, 0.5, 0.5]], "relaxed_in": "r²SCAN", "starting_structure": "a calculated one from the Open Quantum Materials Database"}, "values": {"electron_frohlich_coupling": 0.301, "electron_polaron_binding_meV": 19, "electron_polaron_mass_m_e": 0.36, "hole_frohlich_coupling": 0.347, "hole_polaron_binding_meV": 22, "hole_polaron_mass_m_e": 0.42, "mean_longitudinal_polar_phonon_meV": 64}, "ground_state": {"method": "r²SCAN", "program": "dft", "energy_above_hull_meV_per_atom": 42, "magnetic_order": "none"}, "notes_on_the_results": {"notes": ["ε∞ is 6.28 and ε₀ is 8.03, and 1/ε∞ − 1/ε₀, as a mean over directions, is 0.0347. The longitudinal polar modes that screen most lie between 51 and 66 meV.", "Electrons, at Γ: the conductivity mass is 0.34, and α uses ⟨√m⟩² = 0.35. Summed over the polar modes, α is 0.30, and with a mean phonon of 64 meV the length √(ħ/2mω) is 13.1 Å. The polaron is bound by 19.2 meV, and its mass is 0.36.", "Holes, at Γ: the conductivity mass is 0.39, and α uses ⟨√m⟩² = 0.47, over 2 bands. Summed over the polar modes, α is 0.35, and with a mean phonon of 63 meV the length √(ħ/2mω) is 11.3 Å. The polaron is bound by 22.1 meV, and its mass is 0.42. With the band's anisotropy, the coupling is taken to add to the polaron's mass as α = 0.38 would in a round band. By direction and band, the masses run from about 0.15 to 2.1 or more, so one mass stands for them only roughly."]}, "run_times": {"this_property": ["r²SCAN DFPT Γ-point phonons, permittivity and Born charges with their ground state (4 atoms, 245 k-points, further k-points of its own for the field's response): 23 s on 4 vCPUs (AMD EPYC).", "r²SCAN single point with band energies, 2 runs (4 atoms, 108 k-points): 8 s (bands at 3 k-points) and 10 s (bands at 49 k-points) on 4 vCPUs (AMD EPYC).", "Together these used 2.7 vCPU-minutes."]}}